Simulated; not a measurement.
{"formula": "CaSnO3", "space_group": "I4/mcm", "property": "electric field gradients and quadrupole couplings", "method": {"name": "r²SCAN", "program": "dft", "known_error": "In our tests on 74 crystals, 83 quadrupole couplings of various elements lay typically 10% from the measured ones, and within 25% four times in five, though small ones can be far off."}, "notes": ["The gradients are for atoms at rest. Vzz is the tensor's principal value of largest size. A coupling is the size of eQVzz/h, for the isotope's tabulated quadrupole moment Q (Stone, IAEA, INDC(NDS)-0833, 2021). A site's number counts its element's sites in the structure's order.", "Spin–orbit coupling is left out, which can move the gradients at and beside Sn. In our tests it moved some heavy elements' by next to nothing, and Bi's in Bi₂Se₃ by over half.", "The remaining notes are on the crystal's structure and ground state.", "The gap in r²SCAN is typically 20 to 30% too narrow, by our tests."], "structure": {"cell": {"a": 5.558, "c": 8.111}, "sites": [["Ca", "4b", 0, 0.5, 0.25], ["Sn", "4c", 0, 0, 0], ["O", "4a", 0, 0, 0.25], ["O", "8h", 0.1776, 0.6776, 0]], "relaxed_in": "r²SCAN", "starting_structure": "a calculated one from the Open Quantum Materials Database"}, "values": {"sites": {"Ca": {"Vzz_1e21_V_per_m2": -4.41, "asymmetry": 0.0, "isotope": "43Ca", "quadrupole_coupling_size_MHz": 4.35, "highest_NQR_line_MHz": 0.933}, "Sn": {"Vzz_1e21_V_per_m2": 0.72, "asymmetry": 0.0}, "O1": {"Vzz_1e21_V_per_m2": 7.87, "asymmetry": 0.0, "Vzz_axis": "along c (towards a neighbouring Sn)", "isotope": "17O", "quadrupole_coupling_size_MHz": 4.87, "highest_NQR_line_MHz": 1.46}, "O2": {"Vzz_1e21_V_per_m2": 8.38, "asymmetry": 0.12, "Vzz_axis": "at right angles to c", "isotope": "17O", "quadrupole_coupling_size_MHz": 5.19, "highest_NQR_line_MHz": 1.55}}}, "ground_state": {"method": "r²SCAN", "program": "dft", "energy_above_hull_meV_per_atom": 66, "magnetic_order": "none"}, "notes_on_the_results": {"notes": ["By Löwdin's projections, O1's p orbital along the axis of Vzz holds 1.56 electrons, and the two across it 1.79 each on average; O2's p orbital along the axis of Vzz holds 1.55 electrons, and the two across it 1.78 each on average. These counts move charge from anions to cations, so they compare only between sites with like neighbours, and to about 0.03 electron. In our tests such counts followed large changes of a gradient, but not always those of about 10%.", "The remaining notes are on the crystal's structure and ground state.", "The crystal lies 66 meV per atom above another structure of this formula, a measured one (COD 9015404) in space group Pnma."]}, "run_times": {"this_property": ["r²SCAN single point with electric field gradients (10 atoms, 7×7×7 k-mesh): 9 s on 4 vCPUs (Intel Xeon).", "r²SCAN single point (10 atoms, 7×7×7 k-mesh): 11 s on 4 vCPUs (Intel Xeon).", "Together these used 80 vCPU-seconds."]}}